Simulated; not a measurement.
{"material": "amorphous Sb₂₇Ge₅Se₆₈", "nominal_atomic_percent": {"Ge": 5.0, "Sb": 27.0, "Se": 68.0}, "how_its_cells_were_made": "A learned potential (a NEP) cooled 6 melts of about 100 atoms (starting temperature 1200 K) at 0.7 K/ps, under 0.3 GPa, and another, PET-MAD, annealed them. VASP, in r²SCAN+rVV10 without spin, then relaxed each glass's atoms and volume at 0 K. The melts were cooled under a load, which was chosen to bring six trial glasses near their measured densities. So fast a quench leaves more disorder than a real glass has, and the composition may really crystallise or unmix.", "cell": "Number 5 of 6. One cell's values scatter about the glass's.", "atoms_in_the_cell": {"Ge": 5, "Sb": 26, "Se": 66}, "structure": {"method": "A learned potential's quench, last relaxed in r²SCAN+rVV10 by our DFT code.", "cubic_cell_side_angstrom": 14.353, "positions_angstrom": {"Ge": [[13.84, 4.2, 6.42], [9.64, 12.18, 3.24], [1.62, 12.23, 8.0], [2.81, 12.98, 4.27], [9.58, 8.64, 2.21]], "Sb": [[14.07, 4.72, 2.6], [12.19, 0.1, 2.76], [4.8, 9.5, 4.75], [8.88, 11.44, 7.26], [13.71, 7.58, 5.94], [12.34, 10.72, 1.1], [10.66, 5.37, 1.31], [4.42, 1.05, 8.16], [4.03, 11.08, 12.41], [10.21, 7.59, 8.36], [6.33, 2.91, 5.16], [13.61, 0.46, 7.32], [7.92, 0.54, 9.31], [13.22, 3.56, 13.06], [12.54, 10.53, 8.6], [5.04, 14.22, 0.88], [1.32, 12.82, 0.64], [3.53, 6.95, 11.19], [4.66, 2.44, 12.07], [0.89, 8.95, 13.02], [3.06, 2.37, 2.98], [7.19, 9.49, 10.17], [7.78, 13.21, 12.71], [10.76, 0.65, 13.33], [3.0, 6.26, 4.59], [7.11, 5.96, 2.82]], "Se": [[3.88, 11.72, 8.58], [10.36, 2.73, 5.92], [1.06, 7.54, 10.78], [4.36, 7.75, 2.87], [0.06, 2.84, 4.62], [12.48, 1.45, 11.61], [8.96, 10.82, 1.39], [2.49, 10.68, 4.38], [8.99, 7.19, 0.38], [7.01, 12.6, 10.26], [10.66, 4.1, 13.4], [12.87, 13.57, 0.42], [7.99, 11.6, 4.82], [2.89, 4.91, 12.8], [2.33, 13.95, 6.45], [3.87, 5.28, 9.16], [9.52, 0.05, 2.46], [7.14, 9.54, 7.48], [8.32, 1.35, 12.23], [6.5, 14.29, 7.11], [9.8, 9.29, 10.31], [12.64, 9.36, 12.79], [14.19, 6.32, 14.33], [1.59, 4.09, 10.81], [4.03, 2.92, 6.37], [2.25, 4.75, 1.94], [12.25, 7.0, 13.17], [10.2, 3.56, 9.52], [10.26, 0.38, 6.05], [7.04, 10.17, 12.95], [2.27, 1.89, 10.93], [10.33, 12.66, 12.29], [8.91, 3.98, 2.6], [13.82, 2.83, 8.36], [1.0, 13.93, 3.08], [11.98, 11.98, 3.77], [0.98, 5.91, 7.15], [12.71, 7.93, 8.98], [6.37, 5.5, 5.31], [0.27, 10.58, 6.97], [4.84, 14.25, 12.39], [11.0, 10.07, 6.54], [1.41, 11.37, 12.07], [8.84, 3.49, 7.55], [6.54, 3.78, 13.52], [3.04, 1.47, 0.52], [5.09, 5.41, 14.33], [9.99, 5.75, 10.33], [7.03, 6.79, 10.37], [3.61, 8.03, 6.5], [6.12, 2.5, 9.73], [0.77, 7.43, 3.73], [11.2, 14.21, 8.17], [5.72, 6.61, 8.44], [0.54, 10.45, 1.52], [5.58, 3.01, 2.66], [3.91, 11.86, 0.93], [8.49, 7.81, 4.11], [4.05, 9.78, 9.92], [11.98, 5.58, 5.79], [0.29, 13.61, 9.43], [4.77, 14.13, 3.71], [6.13, 8.08, 13.61], [11.9, 8.51, 2.61], [13.57, 2.54, 1.08], [3.78, 8.72, 13.74]]}}, "density": {"method": "The volume that VASP's r²SCAN+rVV10 gave after the learned potential's quench.", "known_error": "It was about 4% under the measured density in 32 chalcogenide glasses and films.", "g_per_cm3": 4.91}, "thermal_conductivity": {"method": "Calculated by the harmonic theory of Allen and Feldman, in r²SCAN+rVV10 without spin, by our plane-wave PAW DFT code. That relaxed the cell's atoms again at its volume, to 0.003 eV/Å, and found its force constants by perturbation theory, at 300 eV and Γ. They were interpolated to 4×4×4 wavevectors. The long-ranged forces of the Born charges are left out in this cell, where the filled and empty levels at that k-point, which may be a defect's, lie within 0.5 eV, and the levels there are smeared by 0.05 eV. A mode's diffusivity sums its couplings to the others by the heat flux, and we gave that sum's delta function a Gaussian's standard deviation of 0.35 meV, which is four spacings of the lower half of the modes. The modes have Bose–Einstein statistics, and the structure is frozen at every temperature. Anharmonicity, the long free paths of sound waves, any electrons' heat and a film's interfaces are left out.", "known_error": "It usually reads low, and it failed its check on changes. For about 35 chalcogenide glasses and films at room temperature, it gave a median of about 0.75 of the measured value, and 0.6 to 1.15 for eight in ten. Most bulk selenides read about 0.7, as did Ge₂Sb₂Te₅, the best-measured film, while one laboratory's films and two Te-rich glasses mostly read high. It followed the changes among bulk Ge–Ga–Se glasses, but among like tellurides it did worse than assuming none. Other temperatures are unchecked, and many such glasses soften or crystallise below 600 K.", "cautions": ["Some of these results are doubtful; see the notes after them."], "at_300_k_w_per_m_k": 0.155, "along_x_y_and_z_at_300_k_w_per_m_k": [0.169, 0.171, 0.125], "by_temperature_w_per_m_k": {"100 K": 0.141, "150 K": 0.149, "200 K": 0.153, "250 K": 0.154, "300 K": 0.155, "400 K": 0.156, "500 K": 0.157, "600 K": 0.157}, "notes_on_the_results": {"cautions": ["In this cell, some interpolated modes away from Γ are imaginary, and are left out."]}}, "run_times": ["r²SCAN+rVV10 relaxation, perturbation theory and Allen–Feldman sums in our DFT code (97 atoms): 883 s on 16 vCPUs (AMD EPYC)."]}